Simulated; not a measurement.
{"formula": "MgAu5Zn6", "space_group": "Immm", "property": "Bader charges", "method": {"name": "r²SCAN, with Bader's analysis of the density", "program": "our DFT code", "known_error": "In our tests on over 100 crystals, our DFT code's and VASP's mean charges of an element differed by 0.01 e in the median, and by about 0.3 e at most, in perchlorates, where our DFT code's match a calculation with all the electrons."}, "notes": ["Sites are numbered by element in the order of the structure's list, and are given only where an element's atoms differ by 0.05 e or more.", "A Bader charge is not an oxidation state: in a salt it's usually smaller, and in an alloy it also counts how the atoms share the space.", "Our own script averages the atoms' charges, and gives any maximum of the density on a bond between two like atoms of a non-metal or metalloid to those atoms.", "Electrons between the atoms, as in an electride, count as an atom's unless the density has a maximum there.", "The values leave out spin–orbit coupling."], "values": {"mean_charges_e": {"Mg": 1.61, "Au": -0.83, "Zn": 0.43}, "charges_of_unlike_sites_e": {"Au1": -0.85, "Au2": -0.65, "Au3": -1.02, "Zn1": 0.37, "Zn2": 0.46}, "mean_basin_volumes_Å3": {"Mg": 5.8, "Au": 21.4, "Zn": 12.7}}, "structure": {"cell": {"a": 4.269, "b": 6.978, "c": 12.716}, "sites": [["Mg", "2a", 0, 0, 0], ["Au", "2d", 0.5, 0, 0.5], ["Au", "4i", 0, 0, 0.3207], ["Au", "4j", 0.5, 0, 0.1487], ["Zn", "4h", 0, 0.2264, 0.5], ["Zn", "8l", 0, 0.265, 0.1708]], "relaxed_in": "r²SCAN", "starting_structure": "a calculated one from the Alexandria database"}, "ground_state": {"method": "r²SCAN", "program": "our DFT code", "energy_above_hull_meV_per_atom": 44, "magnetic_order": "none"}, "run_times": {"this_property": ["Our DFT code, r²SCAN single point with Bader charges (12 atoms, 480 k-points): 14 s on 16 vCPUs (AMD EPYC)."]}}